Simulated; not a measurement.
{"formula": "Ca2NiZn2", "space_group": "Ibam", "property": "Bader charges", "method": {"name": "r²SCAN, with Bader's analysis of the density", "program": "our DFT code", "known_error": "In our tests on over 100 crystals, our DFT code's and VASP's mean charges of an element differed by 0.01 e in the median, and by about 0.3 e at most, in perchlorates, where our DFT code's match a calculation with all the electrons."}, "notes": ["A Bader charge is not an oxidation state: in a salt it's usually smaller, and in an alloy it also counts how the atoms share the space.", "Our own script averages the atoms' charges, and gives any maximum of the density on a bond between two like atoms of a non-metal or metalloid to those atoms.", "Electrons between the atoms, as in an electride, count as an atom's unless the density has a maximum there."], "values": {"mean_charges_e": {"Ca": 1.36, "Ni": -0.79, "Zn": -0.96}, "mean_basin_volumes_Å3": {"Ca": 16.3, "Ni": 19.4, "Zn": 33.2}}, "structure": {"cell": {"a": 6.323, "b": 12.53, "c": 5.978}, "sites": [["Ca", "8j", 0.2041, 0.3579, 0], ["Ni", "4a", 0, 0, 0.25], ["Zn", "8j", 0.2029, 0.1062, 0]], "relaxed_in": "r²SCAN", "starting_structure": "a calculated one from the Alexandria database"}, "ground_state": {"method": "r²SCAN", "program": "our DFT code", "energy_above_hull_meV_per_atom": 67, "magnetic_order": "none"}, "notes_on_the_results": {"notes": ["The remaining notes are on the crystal's structure and ground state.", "Another structure of this formula, one from Alexandria in space group C2/m, lies 57 meV per atom below the crystal."]}, "run_times": {"this_property": ["Our DFT code, r²SCAN single point with Bader charges (10 atoms, 360 k-points): 43 s on 4 vCPUs (Intel Xeon)."]}}